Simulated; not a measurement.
{"material": "P4/mmm CuAu(110) on Pnma SrY₂O₄(100)", "family": "metals on semiconductors and insulators", "design": {"substrate": "SrY2O4", "film": "CuAu", "fit": 1}, "method": "One abrupt interface between two stoichiometric slabs in vacuum, at 0 K, with the film strained to the substrate. Indices are on the axes of each space group's standard setting. Each crystal was relaxed beforehand in r²SCAN+rVV10 in VASP. The learned potential PET-MAD ranked its faces and endings, and with D3 chose the arrangement, and but for magnetic metals and some other magnets set the film's thinning and inner displacements and each slab's far face, which DFT holds as they are. r²SCAN+rVV10 in our DFT code (PAW, 480 eV, dipole correction) relaxed up to 6 Å on each side of the interface, and the same atoms of each slab alone, for up to three pairs of endings. The values are those of the pair with the highest work of separation less the cost of its two cuts, which is the potential's less what the bare slabs gain in DFT. Band edges are those of the unstrained bulk crystals in HSE06, plus any spin–orbit shift from r²SCAN in VASP, lined up by the atoms' potentials in each slab's middle, and followed to the interface along any field there.", "check_against_measurements": {"summary": "The barriers were compared with published measurements on 249 pairs, whatever face was measured and with a pair's two barriers related by its measured gap, and were 0.45 eV off for electrons and 0.53 for holes (root mean square), with the largest misses on wide gaps. Their differences between two substrates under one metal beat predicting none, though for electrons only narrowly without the gaps of over 5 eV, but those between two metals on one substrate didn't: they were 0.44 eV off against 0.38, though 70% of those measured at 0.2 eV or more had the right sign. The works were compared with those of 62 pairs, mostly from liquid drops on ceramics or glass and then raised by 28% (the median by which the solid metals' calculated surface energies exceed their liquids' measured surface tensions), and were 0.76 J/m² too high on average, most of all on nitrides, SiC and diamond, and their differences were worse than predicting none (1.04 against 0.54 J/m²). The dipole is unchecked. Where two metals' barriers were calculated to differ by 0.65 eV or more, the measured difference was typically a third of that, so a ranking of metals is the calculation's, and may not hold in real contacts. The 25 electron barriers that were calculated at 0.6 eV or less, with 1.5 eV or more for holes, were 0.5 eV too low on average. About a fifth of the library was added after this comparison: most of its magnets, ordered alloys and semimetals, every crystal of over 24 atoms, and those with Pr, Nd or a noble gas. Eleven electron barriers with those metals, seven of them Cr's, were then 0.77 eV off, or 0.43 without Cr on BN, which was 2.2 eV too low. Three more were stopped unfinished.", "properties": {"electron barrier": {"bar": "missed, with an error in a change of substrate of 0.63 eV, against a bar of 0.40 and 1.31 for predicting no change", "least_change_taken_as_resolved": "0.65 eV"}, "hole barrier": {"bar": "missed, with an error in a change of substrate of 0.80 eV, against a bar of 0.40 and 1.71 for predicting no change", "least_change_taken_as_resolved": "0.8 eV"}}, "failed": {"a barrier's change between two metals on one substrate": "an error of 0.44 eV, against a bar of 0.40 and 0.38 for predicting no change", "work of separation": "an error in a change of 1.04 J/m², against a bar of 0.45 and 0.54 for predicting no change"}}, "warnings": ["Only those faces of SrY₂O₄ that have small cells were tried, so it may have one of lower energy.", "Nothing tests how far the two crystals would react in time, or whether this interface could be grown. Other faces, endings or oxygen contents can give very different values."], "caution": "Some of these results are doubtful; see the notes after them.", "substrate": {"formula": "SrY2O4", "space_group": "Pnma", "face": "(100)", "cells_in_the_ending": 1, "outer_planes_before_relaxing": "Sr, O at 0.4 Å, O at 1.2 Å, Y₂O at 1.7 Å (the cut goes through a plane of Sr₂, and leaves it partly filled, with Sr)", "on_the_relaxed_bare_face": "each element's outermost atom lies at a depth of 0.0 Å for Sr, 0.2 Å for O and 1.4 Å for Y", "hse06_gap_eV": 5.3, "r2scan_rvv10_gap_without_spin_orbit_coupling_eV": 4.25, "spin_orbit_coupling_included": true, "bare_ionisation_energy_eV": 5.04, "bare_electron_affinity_eV": -0.26}, "film": {"formula": "CuAu", "space_group": "P4/mmm", "face": "(110)", "cells_in_the_ending": 1, "outer_planes_before_relaxing": "CuAu, CuAu at 2.0 Å", "on_the_relaxed_bare_face": "each element's outermost atom lies at a depth of 0.0 Å for Au and 0.1 Å for Cu", "note": "The lattice lengths are the unstrained crystal's, and the bare levels the strained film's.", "bare_work_function_eV": 5.08}, "fit": "3 cells of CuAu(110) on 1 of SrY₂O₄(100), with [001] along [010], in 40.5 Å² and 92 atoms; the film is strained by −0.7% and −3.3% in the plane and +2.3% along its normal", "values": {"electron_barrier_eV": 3.41, "hole_barrier_eV": 1.89, "work_of_separation_J_per_m2": 0.85, "shortest_distance_across_A": 1.93, "interface_dipole_eV": 1.92}, "standard_errors": {}, "definitions": {"electron_barrier_eV": "The substrate's conduction edge less the Fermi level.", "hole_barrier_eV": "The Fermi level less the substrate's valence edge.", "work_of_separation_J_per_m2": "The energy to part the interface into two relaxed slabs, with the film still strained.", "shortest_distance_across_A": "The shortest distance between an atom of the substrate and one of the film.", "interface_dipole_eV": "How far joining raises the film's levels against the substrate's, from where a common vacuum level puts them."}, "search": ["the learned potential PET-MAD, with D3's dispersion, relaxed 32 placings, and has a work of separation of 0.91 J/m² for this one", "SrY₂O₄ ends, before relaxing and in one cell of its face, in Sr, O at 0.4 Å, O at 1.2 Å, Y₂O at 1.7 Å (the cut goes through a plane of Sr₂, and leaves it partly filled, with Sr)", "CuAu ends, before relaxing and in one cell of its face, in CuAu, CuAu at 2.0 Å", "CuAu's (110) is (100) on the fcc-like axes that are often used for it"], "other_endings": [], "bonding": "shortest distance across 1.93 Å (Cu–O, the film's atom first); contacts within 1.17 times their covalent radii and 0.7 Å of both atoms' shortest: Cu–O 2.5 per nm² at 1.93 Å, Au–Sr 2.5 per nm² at 2.87 Å, Cu–Sr 4.9 per nm² at 3.42–3.44 Å, Au–Y 2.5 per nm² at 3.67 Å", "structure": {"cell_A": [[3.404, 0.0, 0.0], [0.0, 11.888, 0.0], [0.0, 0.0, 46.08]], "symbols": "Sr O O Y Y O O O O Y Y O O Sr Sr O O Y Y O O O O Y Y O O Sr Sr O O Y Y O O O O Y Y O O Sr Sr O O Y Y O O O O Y Y O O Sr Cu Au Cu Au Cu Au Cu Au Cu Au Cu Au Cu Au Cu Au Cu Au Cu Au Cu Au Cu Au Cu Au Cu Au Cu Au Cu Au Cu Au Cu Au", "substrate_atoms": 56, "positions_from_the_learned_potential_A": [[2.56, 1.92, 6.9], [0.85, 3.63, 7.13], [0.85, 0.22, 7.8], [2.55, 4.66, 8.35], [2.55, 10.6, 8.52], [2.55, 6.8, 8.51], [0.85, 9.46, 9.14], [2.55, 2.53, 9.33], [0.85, 4.97, 9.93], [0.85, 1.36, 9.99], [0.85, 7.28, 9.79], [2.55, 11.65, 10.4], [2.55, 8.06, 11.31], [0.85, 10.02, 11.68], [2.55, 4.23, 11.68], [0.85, 2.06, 12.07], [0.85, 5.71, 12.92], [2.55, 1.33, 13.41], [2.55, 7.26, 13.42], [2.55, 10.97, 13.44], [0.85, 8.52, 14.04], [2.55, 3.37, 14.34], [0.85, 0.92, 14.94], [0.85, 4.63, 14.96], [0.85, 10.56, 14.97], [2.55, 6.18, 15.46], [2.55, 9.8, 16.31], [0.85, 7.73, 16.68], [2.55, 1.78, 16.72], [0.85, 3.86, 17.09], [0.85, 0.23, 17.94], [2.55, 4.62, 18.43], [2.55, 10.57, 18.44], [2.55, 6.87, 18.46], [0.85, 9.32, 19.06], [2.55, 2.57, 19.36], [0.85, 5.02, 19.96], [0.85, 1.31, 19.98], [0.85, 7.27, 19.99], [2.55, 11.66, 20.48], [2.55, 8.03, 21.3], [0.85, 10.17, 21.75], [2.55, 4.1, 21.75], [0.85, 2.11, 22.1], [0.85, 5.7, 23.0], [2.55, 1.37, 23.61], [2.55, 7.26, 23.37], [2.55, 10.96, 23.51], [0.85, 8.53, 24.03], [2.55, 3.52, 24.27], [0.85, 0.92, 24.92], [0.85, 4.61, 24.99], [0.85, 10.68, 25.06], [2.55, 6.21, 25.44], [2.55, 9.75, 26.36], [0.85, 7.75, 26.35], [2.53, 8.43, 39.08], [0.83, 10.41, 39.18], [2.53, 10.41, 37.1], [0.83, 8.43, 37.04], [2.53, 8.43, 34.97], [0.83, 10.41, 34.98], [2.53, 10.44, 32.85], [0.83, 8.46, 32.96], [2.53, 8.46, 31.02], [0.83, 10.51, 30.75], [2.53, 10.32, 28.24], [0.83, 8.4, 29.1], [2.53, 4.47, 39.08], [0.83, 6.45, 39.18], [2.53, 6.45, 37.1], [0.83, 4.47, 37.04], [2.53, 4.47, 34.97], [0.83, 6.45, 34.98], [2.53, 6.43, 32.95], [0.83, 4.42, 32.89], [2.53, 4.42, 30.68], [0.83, 6.36, 30.94], [2.53, 6.37, 28.91], [0.83, 4.47, 28.44], [2.53, 0.5, 39.08], [0.83, 2.48, 39.18], [2.53, 2.49, 37.1], [0.83, 0.5, 37.04], [2.53, 0.51, 34.97], [0.83, 2.49, 34.98], [2.53, 2.47, 32.83], [0.83, 0.52, 32.84], [2.53, 0.54, 30.6], [0.83, 2.49, 30.71], [2.53, 2.5, 28.63], [0.83, 0.49, 28.52]], "relaxed_positions_A": [[2.56, 1.92, 6.9], [0.85, 3.63, 7.13], [0.85, 0.22, 7.8], [2.55, 4.66, 8.35], [2.55, 10.6, 8.52], [2.55, 6.8, 8.51], [0.85, 9.46, 9.14], [2.55, 2.53, 9.33], [0.85, 4.97, 9.93], [0.85, 1.36, 9.99], [0.85, 7.28, 9.79], [2.55, 11.65, 10.4], [2.55, 8.06, 11.31], [0.85, 10.02, 11.68], [2.55, 4.23, 11.68], [0.85, 2.06, 12.07], [0.85, 5.71, 12.92], [2.55, 1.33, 13.41], [2.55, 7.26, 13.42], [2.55, 10.97, 13.44], [0.85, 8.52, 14.04], [2.55, 3.37, 14.34], [0.85, 0.92, 14.94], [0.85, 4.63, 14.96], [0.85, 10.56, 14.97], [2.55, 6.18, 15.46], [2.55, 9.8, 16.31], [0.85, 7.73, 16.68], [2.55, 1.78, 16.72], [0.85, 3.86, 17.09], [0.85, 0.23, 17.94], [2.55, 4.62, 18.43], [2.55, 10.57, 18.44], [2.55, 6.87, 18.46], [0.85, 9.32, 19.06], [2.55, 2.57, 19.36], [0.85, 5.02, 19.96], [0.85, 1.31, 19.98], [0.85, 7.27, 19.99], [2.55, 11.66, 20.48], [2.55, 8.04, 21.31], [0.85, 10.17, 21.71], [2.55, 4.08, 21.71], [0.85, 2.11, 22.1], [0.85, 5.71, 22.99], [2.55, 1.37, 23.61], [2.55, 7.26, 23.36], [2.55, 10.95, 23.51], [0.85, 8.51, 24.04], [2.55, 3.52, 24.26], [0.85, 0.91, 24.91], [0.85, 4.62, 24.94], [0.85, 10.67, 25.03], [2.55, 6.21, 25.45], [2.55, 9.75, 26.37], [0.85, 7.74, 26.34], [2.53, 8.41, 39.17], [0.83, 10.39, 39.28], [2.53, 10.39, 37.19], [0.83, 8.41, 37.13], [2.53, 8.41, 35.07], [0.83, 10.39, 35.07], [2.54, 10.42, 32.92], [0.83, 8.44, 33.03], [2.54, 8.44, 31.08], [0.83, 10.49, 30.83], [2.54, 10.28, 28.22], [0.83, 8.4, 29.14], [2.53, 4.44, 39.17], [0.83, 6.42, 39.28], [2.53, 6.43, 37.19], [0.83, 4.44, 37.13], [2.53, 4.45, 35.07], [0.83, 6.43, 35.07], [2.54, 6.42, 33.03], [0.83, 4.4, 32.96], [2.54, 4.41, 30.77], [0.83, 6.37, 31.01], [2.54, 6.38, 28.99], [0.83, 4.45, 28.61], [2.53, 0.48, 39.17], [0.83, 2.46, 39.28], [2.53, 2.46, 37.19], [0.83, 0.48, 37.13], [2.53, 0.48, 35.07], [0.83, 2.47, 35.07], [2.54, 2.44, 32.9], [0.83, 0.49, 32.93], [2.54, 0.53, 30.71], [0.83, 2.46, 30.8], [2.54, 2.44, 28.74], [0.84, 0.43, 28.62]], "largest_force_eV_per_A": 0.073}, "notes_on_the_results": {"known_limit": "Against measurements of liquid metals on crystals with a gap, this method's works of separation did worse than predicting no change. They are those of ideal, clean faces, and can be many times the measured ones, above all on diamond, SiC and nitrides. ", "warnings": ["SrY₂O₄'s bare levels, and so the dipole, are those of its partly filled plane, and may be far from a real surface's. So may the line-up, where the crystals hardly bond.", "The calculated cell of CuAu differs in shape from its measured one by over 5%, so the fit and the strains may not be the real crystal's."]}, "run_times": ["structure search with the learned potential PET-MAD and D3 (92 atoms): 195 s on 16 vCPUs (AMD EPYC).", "r²SCAN+rVV10 potentials and edges of a bulk crystal in our DFT code (28 atoms): 9 s on 16 vCPUs (AMD EPYC).", "HSE06 band edges of a bulk crystal in our DFT code (28 atoms): 7 s on 60 vCPUs (AMD EPYC).", "r²SCAN+rVV10 relaxation of a slab in our DFT code, 3 runs (36 to 92 atoms): 31 to 575 s each on 16 vCPUs (AMD EPYC).", "r²SCAN+rVV10 single point of a slab in our DFT code, 3 runs (36 to 92 atoms): 40 to 375 s each on 16 vCPUs (AMD EPYC)."]}